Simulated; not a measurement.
{"formula": "Hg2UF6", "space_group": "P-31m", "property": "Bader charges", "method": {"name": "r²SCAN+rVV10, with Bader's analysis of the density", "program": "our DFT code", "known_error": "In our tests on over 100 crystals, our DFT code's and VASP's mean charges of an element differed by 0.01 e in the median, and by about 0.3 e at most, in perchlorates, where our DFT code's match a calculation with all the electrons."}, "notes": ["A Bader charge is not an oxidation state: in a salt it's usually smaller, and in an alloy it also counts how the atoms share the space.", "Our own script averages the atoms' charges, and gives any maximum of the density on a bond between two like atoms of a non-metal or metalloid to those atoms.", "Electrons between the atoms, as in an electride, count as an atom's unless the density has a maximum there.", "The values leave out spin–orbit coupling.", "The remaining notes are on the crystal's structure and ground state.", "A partly filled 5f shell has several states in r²SCAN, and a calculation can end in one that is up to 0.1 eV per atom above the lowest, with another gap and another ranking of the magnetic orders. In our tests against measurement, r²SCAN bound uranium's fluorides and chlorides too strongly, by 0.06 to 0.24 eV per atom, and most at its highest valences.", "The ground state's moments on uranium are the spins alone, without the orbital moments that spin–orbit coupling brings. The real moments on uranium, and their order, may be quite different, or they may vanish.", "r²SCAN+rVV10 can give a metal moments that are too large, or that the real one lacks, and can choose the wrong order."], "caution": "The crystal's structure or ground state is in some doubt; see the notes after the results.", "structure": {"cell": {"a": 4.944, "c": 7.28}, "sites": [["Hg", "2c", "1/3", "2/3", 0], ["U", "1b", 0, 0, 0.5], ["F", "6k", 0.334, 0, 0.3266]], "relaxed_in": "r²SCAN+rVV10", "starting_structure": "a calculated one from the Alexandria database"}, "values": {"mean_charges_e": {"Hg": 0.46, "U": 3.13, "F": -0.67}, "mean_basin_volumes_Å3": {"Hg": 26.9, "U": 15.1, "F": 14.2}}, "ground_state": {"method": "r²SCAN+rVV10", "program": "our DFT code", "energy_above_hull_meV_per_atom": 30, "magnetic_order": "ferromagnetic", "kind_of_order_is_decided_in_this_method": false}, "notes_on_the_results": {"notes": ["The remaining notes are on the crystal's structure and ground state.", "The magnetic order is undecided, since the lowest states are too close to rank with confidence.", "r²SCAN puts the filled 5f levels of uranium too high and the empty ones too low, which can close a gap, and then makes its magnetic order unreliable. Such salts are usually insulators, so the real crystal may well have a gap."]}, "run_times": {"this_property": ["Our DFT code, r²SCAN+rVV10 single point with Bader charges (9 atoms, 648 k-points, spin-polarised): 40 s on 16 vCPUs (Intel Xeon)."]}}